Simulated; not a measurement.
{"material": "CoAl(110) on LiF(001) (rock salt structure)", "family": "metal films on oxides and halides", "design": {"metal": "CoAl(110)", "substrate": "LiF(001)"}, "interface": "CoAl(110) on LiF(001) (rock salt structure)", "metal_structure": "caesium chloride", "model": "A clean film on a clean face, at 0 K. It is strained to a common cell with at least six of its atoms to a layer, and never to a smaller one or a multiple of that, even where the two lattices match, so it usually meets the face at many different sites. The work of adhesion is the work to part them, or twice the metal's surface energy if that is less. The contact angle follows from it by the Young–Dupré equation.", "method": "r²SCAN+rVV10 with PAW at 450 eV, in the DFT code. The learned potential PET-MAD searched for the face's reconstruction and the film's placing, and DFT relaxed the lowest that it found, with the ceramic's lower half held and the film's outer layers rigid. There is no dipole correction. Each material's crystal and surface energy, and an insulator's band edges, were calculated once beforehand, and aren't among this design's timed runs.", "check_against_measurements": {"summary": "The work of adhesion was compared with published wetting, mostly read at second hand (Harding 1970, Ogino 1973, Li 1992, Gladkikh 2015, and others). Nearly all is of liquid drops, whose works were divided by 0.78, the median ratio of the liquids' measured tensions to the calculated surface energies. On 46 pairs, changes were 0.73 J/m² off, against 0.84 for predicting none, but changes of substrate alone were no better than predicting none, and Fe, Co and Ni on silica came out about 1 J/m² too low. So the least change is supported only for a change of metal. A single contact angle, fitted to all pairs, does better, at 0.60. Pairs that reacted in the laboratory were left out, though some are allowed here, such as Ti on MgO. The angle was not scored, and the height and the barrier are unchecked. Three pairs that were found later, on Y₂O₃ and BaTiO₃, were missed by 0.4 to 0.6 J/m², and leave those figures nearly as they are. Only 16 of the listed crystals were compared, so the rest are unchecked, as are films of Sb, Bi and compounds.", "properties": {"work of adhesion": {"bar": "missed, with an error in a change of 0.73 J/m² where at most 0.45 was allowed, and 73% of signs right where 80% were needed", "least_change_taken_as_resolved": "0.8 J/m²"}}, "failed": {"a work of adhesion's change between two substrates": "an error in a change of 0.68 J/m², against a bar of 0.45 and 0.60 for predicting no change"}}, "known_limit": "The work to part is the strained film's, while the metal's surface energy is the unstrained one. The contact angle, the cap on the work of adhesion and any interface energy therefore mix the two, and may be biased where the strain changes the film's area by over 5%, as it does in this cell. The size of that bias wasn't calculated.", "warnings": ["The film is perfectly ordered, and none of its elements is let gather at a face. Its contact angle is only formal."], "work_of_adhesion_J_per_m2": 0.25, "work_to_part_J_per_m2": 0.25, "work_to_part_before_sides_relax_J_per_m2": 0.61, "work_to_part_by_PET_MAD_J_per_m2": 0.2, "given_back_as_sides_relax_J_per_m2": {"film": 0.09, "ceramic": 0.28}, "contact_angle_degrees": 155, "metal_surface_energy_J_per_m2": 2.67, "ceramic_surface_energy_mean_of_both_faces_J_per_m2": 0.54, "first_layer_above_highest_ceramic_atom_angstrom": 2.35, "first_layer_to_nearest_ceramic_atom": {"Al–F": {"least_angstrom": 2.01, "mean_angstrom": 2.99, "film_atoms": 6, "film_atoms_near_the_least": 2, "near_means_within_angstrom": 0.35}, "Al–Li": {"least_angstrom": 3.08, "mean_angstrom": 3.16, "film_atoms": 6, "film_atoms_near_the_least": 6, "near_means_within_angstrom": 0.35}, "Co–F": {"least_angstrom": 3.23, "mean_angstrom": 3.32, "film_atoms": 6, "film_atoms_near_the_least": 6, "near_means_within_angstrom": 0.35}, "Co–Li": {"least_angstrom": 3.08, "mean_angstrom": 3.22, "film_atoms": 6, "film_atoms_near_the_least": 6, "near_means_within_angstrom": 0.35}}, "in_the_top_angstrom_of_a_cell_of_the_bare_face": "1 F and 1 Li", "area_angstrom2": 71.0, "film_principal_strains": [0.0575, -0.0029], "angle_as_laid_between_film_shortest_in_plane_bond_and_face_shortest_repeat_degrees": 16.7, "k_mesh": [3, 3, 1], "electron_barrier_with_HSE06_edges_eV": 5.79, "ceramic_HSE06_gap_on_its_mesh_eV": 11.8, "barrier_range_over_the_middle_atoms_eV": 0.33, "barrier_definition": "The bulk's HSE06 conduction edge, lined up on the electrostatic potential at the slab's middle atoms, less the slab's r²SCAN+rVV10 Fermi level. The range is the span of those atoms' line-ups. That span is between single sites of a thin, relaxed slab, and isn't the mean's error. In 173 test designs the innermost atoms alone moved the mean by at most about 0.25 eV.", "bulk_HSE06_and_r2SCAN_edges_seconds_on_16_CPUs": 9, "crystals": ["CoAl is indexed in Pm-3m, with a = 2.818 Å, as DFT relaxed it. It started from the Materials Project's entry mp-284, which PET-MAD relaxed first."], "structure_relaxed_by_PET_MAD": {"cell_angstrom": [[-8.428, 0.0, 0.0], [-2.81, -8.428, 0.0], [0.0, 0.0, 27.906]], "elements": ["F", "F", "F", "F", "F", "F", "F", "F", "F", "Li", "Li", "Li", "Li", "Li", "Li", "Li", "Li", "Li", "F", "F", "F", "F", "F", "F", "F", "F", "F", "Li", "Li", "Li", "Li", "Li", "Li", "Li", "Li", "Li", "F", "F", "F", "F", "F", "F", "F", "F", "F", "Li", "Li", "Li", "Li", "Li", "Li", "Li", "Li", "Li", "F", "F", "F", "F", "F", "F", "F", "F", "F", "Li", "Li", "Li", "Li", "Li", "Li", "Li", "Li", "Li", "F", "F", "F", "F", "F", "F", "F", "F", "F", "Li", "Li", "Li", "Li", "Li", "Li", "Li", "Li", "Li", "Al", "Al", "Al", "Al", "Al", "Al", "Co", "Co", "Co", "Co", "Co", "Co", "Al", "Al", "Al", "Al", "Al", "Al", "Co", "Co", "Co", "Co", "Co", "Co", "Al", "Al", "Al", "Al", "Al", "Al", "Co", "Co", "Co", "Co", "Co", "Co", "Al", "Al", "Al", "Al", "Al", "Al", "Co", "Co", "Co", "Co", "Co", "Co"], "positions_angstrom": [[-7.024, -4.212, 5.5], [-7.024, -1.403, 5.5], [-4.215, -4.212, 5.5], [-4.215, -1.403, 5.5], [-7.024, -7.022, 5.5], [-1.405, -4.212, 5.5], [-1.405, -1.403, 5.5], [-4.215, -7.022, 5.5], [-9.834, -7.022, 5.5], [-8.428, -5.616, 5.559], [-8.428, -2.807, 5.559], [-5.619, -5.616, 5.559], [-5.619, -2.807, 5.559], [-8.428, -8.426, 5.559], [-2.809, -5.616, 5.559], [-2.809, -2.807, 5.559], [-5.619, -8.426, 5.559], [-2.809, -8.426, 5.559], [-8.428, -5.617, 7.512], [-8.428, -2.808, 7.512], [-5.619, -5.617, 7.512], [-5.619, -2.808, 7.512], [-8.428, -8.426, 7.512], [-2.809, -5.617, 7.512], [-2.809, -2.808, 7.512], [-5.619, -8.426, 7.512], [-2.809, -8.426, 7.512], [-7.023, -4.212, 7.5], [-7.023, -1.403, 7.5], [-4.214, -4.212, 7.5], [-4.214, -1.403, 7.5], [-7.023, -7.022, 7.5], [-1.404, -4.212, 7.5], [-1.404, -1.403, 7.5], [-4.214, -7.022, 7.5], [-9.833, -7.022, 7.5], [-7.024, -4.214, 9.497], [-7.024, -1.405, 9.497], [-4.214, -4.214, 9.497], [-4.214, -1.405, 9.497], [-7.024, -7.024, 9.497], [-1.405, -4.214, 9.497], [-1.405, -1.405, 9.497], [-4.214, -7.024, 9.497], [-9.833, -7.024, 9.497], [-8.428, -5.619, 9.497], [-8.428, -2.81, 9.497], [-5.619, -5.619, 9.497], [-5.619, -2.81, 9.497], [-5.619, 0.0, 9.497], [-2.81, -5.619, 9.497], [-2.81, -2.81, 9.497], [-2.81, 0.0, 9.497], [0.0, 0.0, 9.497], [-8.466, -5.571, 11.551], [-8.488, -2.799, 11.63], [-5.628, -5.63, 11.502], [-5.619, -2.807, 11.504], [-5.609, 0.013, 11.502], [-2.793, -5.586, 11.549], [-2.746, -2.818, 11.632], [-2.773, -0.045, 11.552], [-0.016, -0.03, 11.549], [-7.038, -4.222, 11.493], [-7.009, -1.385, 11.475], [-4.232, -4.229, 11.477], [-4.203, -1.393, 11.494], [-7.026, -7.021, 11.469], [-1.41, -4.213, 11.376], [-1.401, -1.404, 11.374], [-4.223, -7.04, 11.488], [-9.828, -7.004, 11.487], [-7.072, -4.216, 13.508], [-6.961, -1.368, 13.484], [-4.278, -4.24, 13.479], [-4.168, -1.397, 13.511], [-7.024, -7.02, 13.463], [-10.092, -4.229, 14.244], [-1.161, -1.412, 14.238], [-4.218, -7.068, 13.486], [-9.829, -6.972, 13.484], [-8.366, -5.698, 13.552], [-8.226, -2.738, 13.601], [-5.622, -5.625, 13.45], [-5.615, -2.807, 13.417], [-5.618, 0.013, 13.449], [-2.909, -5.677, 13.504], [-3.001, -2.87, 13.607], [-2.878, 0.084, 13.55], [0.1, 0.072, 13.506], [-10.279, -4.236, 16.155], [-6.578, -5.621, 16.501], [-11.25, -7.033, 16.475], [-7.494, -8.446, 16.501], [-12.222, -9.83, 16.155], [-8.441, -11.248, 16.524], [-4.221, -4.926, 16.574], [-8.897, -6.363, 16.602], [-5.173, -7.708, 16.602], [-9.848, -9.146, 16.573], [-6.116, -10.568, 16.609], [-7.955, -3.506, 16.61], [-3.746, -3.537, 18.458], [-8.453, -4.924, 18.451], [-4.689, -6.323, 18.463], [-9.386, -7.747, 18.462], [-5.622, -9.147, 18.45], [-10.329, -10.532, 18.457], [-10.775, -5.616, 18.453], [-7.037, -7.036, 18.502], [-11.727, -8.456, 18.453], [-7.974, -9.846, 18.506], [-12.655, -11.25, 18.413], [-6.1, -4.226, 18.506], [-10.315, -4.226, 20.414], [-6.569, -5.631, 20.414], [-11.251, -7.036, 20.414], [-7.505, -8.44, 20.414], [-12.188, -9.845, 20.414], [-8.442, -11.25, 20.414], [-4.228, -4.929, 20.414], [-8.91, -6.333, 20.414], [-5.164, -7.738, 20.414], [-9.846, -9.143, 20.414], [-6.1, -10.548, 20.414], [-7.974, -3.524, 20.414], [-3.759, -3.524, 22.406], [-8.442, -4.929, 22.406], [-4.696, -6.333, 22.406], [-9.378, -7.738, 22.406], [-5.632, -9.143, 22.406], [-10.315, -10.548, 22.406], [-10.783, -5.631, 22.406], [-7.037, -7.036, 22.406], [-11.719, -8.44, 22.406], [-7.973, -9.845, 22.406], [-12.656, -11.25, 22.406], [-6.1, -4.226, 22.406]]}, "structure_relaxed_by_DFT": {"cell_angstrom": [[-8.428, 0.0, 0.0], [-2.81, -8.428, 0.0], [0.0, 0.0, 27.906]], "elements": ["F", "F", "F", "F", "F", "F", "F", "F", "F", "Li", "Li", "Li", "Li", "Li", "Li", "Li", "Li", "Li", "F", "F", "F", "F", "F", "F", "F", "F", "F", "Li", "Li", "Li", "Li", "Li", "Li", "Li", "Li", "Li", "F", "F", "F", "F", "F", "F", "F", "F", "F", "Li", "Li", "Li", "Li", "Li", "Li", "Li", "Li", "Li", "F", "F", "F", "F", "F", "F", "F", "F", "F", "Li", "Li", "Li", "Li", "Li", "Li", "Li", "Li", "Li", "F", "F", "F", "F", "F", "F", "F", "F", "F", "Li", "Li", "Li", "Li", "Li", "Li", "Li", "Li", "Li", "Al", "Al", "Al", "Al", "Al", "Al", "Co", "Co", "Co", "Co", "Co", "Co", "Al", "Al", "Al", "Al", "Al", "Al", "Co", "Co", "Co", "Co", "Co", "Co", "Al", "Al", "Al", "Al", "Al", "Al", "Co", "Co", "Co", "Co", "Co", "Co", "Al", "Al", "Al", "Al", "Al", "Al", "Co", "Co", "Co", "Co", "Co", "Co"], "positions_angstrom": [[-7.024, -4.212, 5.5], [-7.024, -1.403, 5.5], [-4.215, -4.212, 5.5], [-4.215, -1.403, 5.5], [-7.024, -7.022, 5.5], [-1.405, -4.212, 5.5], [-1.405, -1.403, 5.5], [-4.215, -7.022, 5.5], [-9.834, -7.022, 5.5], [-8.428, -5.616, 5.559], [-8.428, -2.807, 5.559], [-5.619, -5.616, 5.559], [-5.619, -2.807, 5.559], [-8.428, -8.426, 5.559], [-2.809, -5.616, 5.559], [-2.809, -2.807, 5.559], [-5.619, -8.426, 5.559], [-2.809, -8.426, 5.559], [-8.428, -5.617, 7.512], [-8.428, -2.808, 7.512], [-5.619, -5.617, 7.512], [-5.619, -2.808, 7.512], [-8.428, -8.426, 7.512], [-2.809, -5.617, 7.512], [-2.809, -2.808, 7.512], [-5.619, -8.426, 7.512], [-2.809, -8.426, 7.512], [-7.023, -4.212, 7.5], [-7.023, -1.403, 7.5], [-4.214, -4.212, 7.5], [-4.214, -1.403, 7.5], [-7.023, -7.022, 7.5], [-1.404, -4.212, 7.5], [-1.404, -1.403, 7.5], [-4.214, -7.022, 7.5], [-9.833, -7.022, 7.5], [-7.024, -4.214, 9.497], [-7.024, -1.405, 9.497], [-4.214, -4.214, 9.497], [-4.214, -1.405, 9.497], [-7.024, -7.024, 9.497], [-1.405, -4.214, 9.497], [-1.405, -1.405, 9.497], [-4.214, -7.024, 9.497], [-9.833, -7.024, 9.497], [-8.428, -5.619, 9.497], [-8.428, -2.81, 9.497], [-5.619, -5.619, 9.497], [-5.619, -2.81, 9.497], [-5.619, 0.0, 9.497], [-2.81, -5.619, 9.497], [-2.81, -2.81, 9.497], [-2.81, 0.0, 9.497], [0.0, 0.0, 9.497], [-8.464, -5.575, 11.498], [-8.487, -2.8, 11.569], [-5.628, -5.63, 11.458], [-5.62, -2.809, 11.462], [-5.611, 0.01, 11.458], [-2.794, -5.59, 11.496], [-2.752, -2.819, 11.57], [-2.776, -0.045, 11.498], [-0.016, -0.03, 11.496], [-7.038, -4.224, 11.498], [-7.012, -1.393, 11.476], [-4.228, -4.227, 11.479], [-4.201, -1.396, 11.496], [-7.024, -7.024, 11.486], [-1.409, -4.214, 11.402], [-1.402, -1.406, 11.403], [-4.224, -7.041, 11.488], [-9.825, -7.008, 11.488], [-7.071, -4.216, 13.448], [-6.967, -1.375, 13.423], [-4.273, -4.244, 13.418], [-4.17, -1.403, 13.449], [-7.024, -7.024, 13.415], [-10.053, -4.233, 14.148], [-1.198, -1.4, 14.14], [-4.219, -7.071, 13.421], [-9.83, -6.979, 13.421], [-8.384, -5.68, 13.583], [-8.254, -2.754, 13.636], [-5.621, -5.628, 13.46], [-5.619, -2.809, 13.423], [-5.619, 0.009, 13.459], [-2.904, -5.676, 13.506], [-2.983, -2.863, 13.634], [-2.856, 0.06, 13.583], [0.092, 0.054, 13.508], [-10.27, -4.227, 16.148], [-6.569, -5.618, 16.527], [-11.25, -7.034, 16.48], [-7.501, -8.45, 16.527], [-12.228, -9.838, 16.148], [-8.439, -11.248, 16.545], [-4.208, -4.918, 16.59], [-8.902, -6.356, 16.615], [-5.169, -7.712, 16.616], [-9.862, -9.15, 16.59], [-6.103, -10.566, 16.617], [-7.966, -3.5, 16.617], [-3.743, -3.533, 18.478], [-8.45, -4.919, 18.47], [-4.684, -6.324, 18.485], [-9.386, -7.744, 18.484], [-5.62, -9.148, 18.47], [-10.327, -10.534, 18.478], [-10.774, -5.616, 18.474], [-7.035, -7.034, 18.523], [-11.725, -8.452, 18.474], [-7.976, -9.843, 18.529], [-12.654, -11.248, 18.441], [-6.095, -4.225, 18.529], [-10.313, -4.224, 20.434], [-6.567, -5.629, 20.434], [-11.25, -7.034, 20.434], [-7.504, -8.439, 20.434], [-12.186, -9.843, 20.434], [-8.44, -11.248, 20.434], [-4.226, -4.927, 20.434], [-8.908, -6.332, 20.434], [-5.162, -7.736, 20.434], [-9.845, -9.141, 20.434], [-6.099, -10.546, 20.434], [-7.972, -3.522, 20.434], [-3.758, -3.522, 22.426], [-8.44, -4.927, 22.426], [-4.694, -6.332, 22.426], [-9.377, -7.736, 22.426], [-5.631, -9.141, 22.426], [-10.313, -10.546, 22.426], [-10.781, -5.629, 22.426], [-7.035, -7.034, 22.426], [-11.718, -8.439, 22.426], [-7.972, -9.843, 22.426], [-12.654, -11.248, 22.426], [-6.099, -4.224, 22.426]]}, "notes_on_the_results": {"warnings": ["The ceramic's top, from which the height is taken, is at its highest F, and 0.65 Å above the bare face's. Of the atoms in its outer 1 Å, 2 of 9 F have risen by 0.64 to 0.65 Å and 4 of 9 Li have risen by 0.14 to 0.19 Å. The rest have kept their heights within 0.1 Å."]}, "run_times": ["search of a film's placings with PET-MAD (138 atoms): 149 s on 16 vCPUs (AMD EPYC).", "r²SCAN+rVV10 relaxation of a slab, 5 runs (48 to 138 atoms): 26 to 218 s each on 16 vCPUs (AMD EPYC, Intel Xeon).", "r²SCAN+rVV10 levels of a slab (138 atoms): 66 s on 16 vCPUs (AMD EPYC)."]}